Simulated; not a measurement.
{"formula": "Cs3Mg2PuBr9", "space_group": "P-3m1", "property": "orbital make-up of the electronic states", "method": {"name": "r²SCAN+U (U = 1 eV on Pu), with Löwdin's projections of the states", "program": "dft", "known_error": "We haven't tested it with a U on an f shell, and without a U another choice of orbitals often changes a share by 10 to 60% of itself, and typically moves a centre by 0.1 eV, or by 0.3 for an early metal's d and 0.7 for a metal's p."}, "notes": ["The DFT code projects the states on free atoms' orbitals, made orthogonal by Löwdin's method, and our own script averages over energy, so counts and shares are approximate.", "A shell's centre is the mean energy of the middle 80% of its filled states, over all its element's atoms, and its marks are the means around their 10% and 90% points. Its count includes its share of the bonds, so a formally empty shell has one too.", "Energies are from the valence-band top, and states are counted down to −12 eV, or −17 for Cs 5p, Pu 6d and Br 4p. A shell may have gaps between its marks, so its centre is a mean and needn't be a level. Weight in a distant band can pull a mark far out, and the centre too.", "The U lowers the filled states of the shell that it acts on and raises the empty ones, so these figures depend on its size.", "In reality the 5f states of Pu are much changed by spin–orbit coupling and by correlation, which are left out, so their figures are only a rough guide.", "The shares of the highest filled and the lowest empty state are means over any states that are degenerate with them. Those within 0.3 eV can differ, since a flatter band nearby can outweigh that state.", "The empty d shell of Cs isn't projected on, so the other atoms' shares take in part of that weight.", "The d shell of Pu is wide enough to take in part of the neighbours' states, so its weight in the filled states can be too high.", "These states are calculated without spin–orbit coupling, which would split Br 4p and Cs 5p.", "The remaining notes are on the crystal's structure and ground state.", "In our tests, r²SCAN+U put plutonium's dihalides, Pu₂Cl₅ and Pu₂Br₅ 40 to 110 meV per atom below mixtures of the metal and the trihalide. That is doubtful, since a study of the phase diagram of Pu and PuCl₃ found no lower chloride (Los Alamos report LADC-5728).", "With spin–orbit coupling a gap in r²SCAN+U is usually too narrow, so it needn't be nearer the real one than the gap without.", "r²SCAN+U can choose the wrong magnetic order, or give one to a crystal that really has none."], "caution": "Some of these results are doubtful; see the notes after them.", "structure": {"cell": {"a": 7.853, "c": 9.683}, "sites": [["Cs", "1a", 0, 0, 0], ["Cs", "2d", "1/3", "2/3", 0.3278], ["Mg", "2d", "1/3", "2/3", 0.8449], ["Pu", "1b", 0, 0, 0.5], ["Br", "3e", 0.5, 0, 0], ["Br", "6i", 0.1755, 0.8245, 0.682]], "relaxed_in": "r²SCAN+U (U = 1 eV on Pu)", "starting_structure": "a calculated one from the Alexandria database"}, "values": {"filled_shells": {"Cs 5p": {"electrons_per_atom": 6.0, "centre_eV": -10.42, "lower_mark_eV": -10.5, "upper_mark_eV": -10.3}, "Pu 6d": {"electrons_per_atom": 1.1, "centre_eV": -5.36, "lower_mark_eV": -7.0, "upper_mark_eV": -4.5}, "Pu 5f": {"electrons_per_atom": 6.0, "centre_eV": -0.37, "lower_mark_eV": -1.0, "upper_mark_eV": 0.0}, "Br 4p": {"electrons_per_atom": 5.6, "centre_eV": -5.03, "lower_mark_eV": -6.4, "upper_mark_eV": -4.2}}, "shares_within_0.3_eV_of_the_valence_band_top_percent": {"Pu 5f": 97, "Br 4p": 2, "the rest": 1}, "shares_within_0.3_eV_of_the_conduction_band_bottom_percent": {"Br 4p": 5, "Pu 5f": 2, "Pu 6d": 1, "the rest": 92}, "shares_of_the_highest_filled_state_percent": {"Pu 5f": 95, "Br 4p": 4, "the rest": 1}, "shares_of_the_lowest_empty_state_percent": {"Br 4p": 2, "Pu 6d": 1, "the rest": 98}, "other_spins_edge_below_the_valence_band_top_eV": 3.83, "other_spins_edge_above_the_conduction_band_bottom_eV": 0.19, "top_and_bottom_have_opposite_spins": false}, "ground_state": {"method": "r²SCAN+U", "program": "dft", "energy_above_hull_meV_per_atom": 28, "magnetic_order": "ferromagnetic", "kind_of_order_is_decided_in_this_method": false}, "notes_on_the_results": {"notes": ["The highest energy at which Cs 5p holds most of the states is −10.27 eV, and the next band begins 2.45 eV above that.", "The rest of the states lies in shells that aren't named, such as most elements' outer s, or in no orbital, as between the atoms. At the conduction-band bottom it is so large that the named shells are a poor description. Most metals' empty p shells aren't projected on, so their neighbours' counts and shares take in part of that weight.", "The remaining notes are on the crystal's structure and ground state.", "The ground state's moments on plutonium are the spins alone, without the orbital moments that spin–orbit coupling brings. The real moments on plutonium, and their order, may be quite different, or they may vanish.", "The magnetic order is undecided, since the lowest states are too close to rank with confidence. The spins lie 7.9 Å or more apart and hardly couple, so they would be paramagnetic at all but the lowest temperatures.", "The gap depends on the order: in r²SCAN+U and on the same k-points, another state, with opposed spins and no net moment, has a gap that is 0.09 eV wider.", "The electrons with a U may settle in several states, and this is the lowest that a search found in this cell."]}, "run_times": {"this_property": ["r²SCAN+U single point with density of states (15 atoms, 75 k-points, 384-point k-mesh for the density of states, spin-polarised): 2.5 min on 16 vCPUs (Intel Xeon)."]}}